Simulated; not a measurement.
{"material": "amorphous SiO₂/largely crystalline HfO₂ with an oxide layer of Be", "family": "dipole layers between amorphous silica and largely crystalline hafnia", "design": {"dopant": "Be", "codopant": null, "share": 50}, "added_cations_1e14_per_cm2": {"Be": 7.26}, "method": "Learned potentials made this structure. NEP89 quenched the two films, and PET-MAD relaxed them, and then, with every mass set to 25 u, melted the middle of the stack at 5000 K, held it at 3200 K for 4.5 ps, cooled it to 1400 K in 9 ps and then to 100 K, and relaxed it. r²SCAN at 500 eV (PAW, Γ point, dipole correction) then relaxed it for up to 12 steps, towards 0.12 eV/Å. Atoms tagged 0 stayed where the potentials put them, and those tagged 2 moved as one body. The undoped stacks' and crystalline oxides' values were calculated beforehand in the DFT code, with the same PAW files. A threshold shift is the vacuum step of a blank, which is the same stack with a layer of HfO₂, less this stack's.", "check_against_measurements": "This method missed its check: for six elements, differences between mean shifts were 0.32 V off, where 0.25 was allowed and predicting no change gives 0.44. That supports a large change's direction, and not its size. The other quantities are unchecked. No measured shift was compared for Be.", "limits": "There is no silicon channel, gate metal or fixed charge, and the layer was put at the interface by hand. The potentials have no explicit long-range electrostatics. PET-MAD's energies favour large dipoles more than r²SCAN's do, so it probably exaggerates differences between layers. The slab's free faces can set its gap. The melt's height is fixed by an assumed volume for each oxide, which the added thickness mostly repeats.", "note": "This is one small glass. Its step scatters from glass to glass by 0.6 to 1.2 V, depending on the layer, so only the mean of many is a prediction. A state's shares are as the DFT code divides it among the atoms, and another division would give other shares.", "zero_of_the_shifts": "The blank only adds HfO₂ to HfO₂, which should shift nothing, yet its vacuum step lies 0.26 ± 0.05 V from that of the stack with no layer, for an unknown cause. So the zero of these shifts is unsure by about that much, and those from the blank were mostly more negative than the measured ones.", "threshold_shift_of_all_cells_V": {"mean": 0.151, "standard_error": 0.078, "cells": 127, "mean_from_the_stack_with_no_layer": 0.411}, "r2SCAN": {"vacuum_step_hafnia_less_silica_eV": -1.355, "slab_gap_eV": 4.049, "highest_filled_state_shares": {"O": 0.94, "Si": 0.0, "Hf": 0.05, "Be": 0.0}, "lowest_empty_state_shares": {"O": 0.35, "Si": 0.0, "Hf": 0.63, "Be": 0.02}, "threshold_shift_V": 0.405, "largest_force_left_eV_per_angstrom": 0.088, "dopants": {"Be": {"effective_coordination_number": 3.06, "oxygen_bond_angstrom": 1.562, "share_of_its_oxygens_on_Si": 0.55, "share_of_its_oxygens_on_Hf": 0.55}}, "Si_O_Si_bridges": 40, "oxygens_on_one_Si": 16, "O_O_bonds": 0}, "structure_from_the_learned_potentials": {"cell_angstrom": [10.5, 10.5, 28.0], "elements": "O O O O Si O O Si O O O Si O O Si O O Si O O O O O O O O O O Si O Si O Si O O Si O Si O O O O Si O Si O O Si O O Si Si Si O O Si O O O O O Si Si O Si Si O Si Si Si O O O O O O O O O O Hf Hf Hf Hf Hf O Hf O O Hf Hf O O O O O O O O Hf O O O Hf Hf O Hf O O Hf Hf O Hf O O Hf O O O O O O Hf O O Hf Hf Hf O O Hf Hf Hf O Hf O O O O O O O O O O Be Be Be Be Be O Be O O Be O Be O O O", "tags": "0100001010110000100011001011011001110111011010101010100011111110001101102121212122212111221212222211221212211112222121111221121121112222111112211111111111111111", "positions_angstrom": [[1.927, 1.31, 7.869], [3.196, 2.574, 14.72], [3.949, 4.829, 6.098], [0.362, 1.265, 5.748], [1.901, 1.433, 6.236], [4.692, 8.739, 5.613], [7.787, 7.788, 14.777], [2.369, 4.428, 6.227], [9.119, 3.2, 11.398], [0.579, 6.617, 7.671], [8.004, 5.635, 12.494], [4.364, 7.575, 11.332], [9.398, 4.539, 7.448], [5.057, 4.369, 8.298], [8.849, 8.543, 6.293], [2.846, 0.21, 5.721], [9.632, 0.433, 11.895], [0.757, 1.27, 8.985], [10.086, 7.746, 5.572], [2.122, 8.178, 6.092], [6.747, 3.336, 12.64], [5.82, 7.054, 11.911], [7.41, 8.107, 5.66], [7.438, 3.297, 8.674], [5.319, 2.895, 10.374], [5.612, 6.641, 6.907], [5.351, 10.459, 9.757], [1.286, 9.423, 12.295], [5.364, 5.053, 6.867], [6.761, 5.008, 10.427], [5.871, 2.252, 11.752], [6.166, 9.104, 7.732], [8.04, 3.655, 7.197], [1.152, 4.083, 12.005], [10.481, 5.002, 9.786], [8.662, 8.52, 9.47], [9.86, 1.13, 8.18], [0.251, 9.81, 11.156], [4.626, 1.65, 12.543], [0.679, 2.551, 9.929], [2.357, 2.89, 5.674], [7.992, 9.939, 9.676], [6.838, 8.613, 15.856], [6.804, 4.389, 6.386], [0.132, 3.751, 10.834], [1.598, 4.3, 7.683], [3.066, 0.088, 13.927], [5.981, 8.136, 6.424], [7.994, 1.048, 13.93], [1.528, 5.65, 5.473], [4.05, 1.357, 14.063], [9.491, 1.085, 6.593], [6.119, 3.904, 9.421], [8.904, 10.156, 6.142], [3.611, 9.394, 7.919], [0.962, 7.053, 6.154], [3.872, 8.841, 12.21], [10.007, 8.579, 10.437], [7.853, 7.305, 10.204], [1.042, 0.063, 9.986], [3.226, 6.447, 11.551], [7.026, 1.021, 15.248], [2.637, 9.209, 13.204], [8.875, 8.168, 7.867], [4.966, 9.235, 8.81], [0.256, 5.11, 8.187], [4.65, 7.931, 9.77], [7.125, 6.361, 11.276], [3.306, 9.262, 6.32], [9.531, 0.528, 13.64], [5.478, 1.089, 14.828], [8.444, 2.309, 6.373], [2.542, 6.606, 22.465], [9.536, 7.932, 18.836], [2.538, 1.357, 22.468], [9.756, 9.572, 14.186], [6.04, 9.046, 22.524], [6.619, 3.027, 18.646], [4.287, 1.396, 20.514], [1.512, 8.146, 17.108], [9.541, 5.235, 20.994], [4.29, 2.65, 22.098], [0.791, 7.898, 22.096], [9.956, 4.292, 17.114], [7.789, 7.899, 22.095], [2.299, 10.493, 18.826], [0.646, 6.87, 18.431], [9.55, 0.298, 18.817], [7.789, 1.399, 20.513], [0.79, 2.648, 22.096], [1.126, 6.86, 15.388], [2.541, 9.047, 22.527], [2.169, 5.264, 14.686], [0.792, 4.12, 20.708], [0.786, 1.398, 20.512], [2.541, 3.798, 22.525], [9.539, 6.603, 22.466], [7.787, 6.649, 20.511], [3.967, 8.289, 17.753], [0.654, 1.506, 18.419], [6.038, 6.606, 22.466], [9.54, 3.794, 22.519], [3.582, 10.404, 16.78], [2.543, 10.485, 20.999], [8.089, 6.697, 18.373], [6.04, 1.357, 22.468], [6.04, 5.235, 20.995], [4.591, 2.613, 16.93], [9.694, 5.339, 18.9], [8.391, 5.718, 14.921], [4.11, 1.184, 18.246], [7.79, 9.372, 20.708], [6.04, 10.486, 20.998], [9.541, 9.043, 22.519], [6.041, 3.797, 22.522], [7.727, 1.434, 18.394], [4.288, 6.647, 20.509], [6.962, 7.858, 17.269], [5.323, 8.684, 15.407], [1.258, 5.232, 16.98], [6.096, 5.632, 18.765], [4.29, 4.12, 20.708], [4.29, 7.897, 22.096], [5.989, 0.361, 18.775], [10.048, 6.892, 14.113], [7.791, 2.65, 22.096], [2.786, 3.633, 16.409], [6.108, 4.032, 17.042], [4.29, 9.37, 20.709], [2.509, 5.862, 18.982], [2.752, 5.006, 12.806], [4.266, 6.475, 18.375], [9.542, 10.485, 20.996], [0.794, 9.371, 20.709], [2.541, 5.235, 20.995], [7.79, 4.122, 20.707], [4.258, 5.093, 16.876], [2.466, 2.572, 18.23], [7.118, 1.28, 11.241], [7.37, 2.162, 16.362], [7.946, 5.034, 16.946], [9.54, 1.353, 22.468], [0.789, 6.646, 20.511], [9.532, 2.736, 18.34], [4.512, 4.415, 13.1], [8.632, 1.633, 11.389], [9.228, 8.198, 14.252], [4.393, 9.129, 16.484], [2.63, 9.296, 17.656], [5.885, 4.276, 13.637], [9.738, 6.528, 16.572], [0.016, 2.782, 14.99], [6.577, 4.728, 14.92], [0.739, 2.68, 16.404], [6.778, 0.161, 10.141], [2.267, 8.075, 14.29], [7.958, 4.12, 12.028], [0.038, 1.67, 14.024], [7.406, 10.15, 16.061], [9.622, 4.103, 15.036]]}, "structure_after_r2SCAN": {"cell_angstrom": [10.5, 10.5, 28.0], "elements": "O O O O Si O O Si O O O Si O O Si O O Si O O O O O O O O O O Si O Si O Si O O Si O Si O O O O Si O Si O O Si O O Si Si Si O O Si O O O O O Si Si O Si Si O Si Si Si O O O O O O O O O O Hf Hf Hf Hf Hf O Hf O O Hf Hf O O O O O O O O Hf O O O Hf Hf O Hf O O Hf Hf O Hf O O Hf O O O O O O Hf O O Hf Hf Hf O O Hf Hf Hf O Hf O O O O O O O O O O Be Be Be Be Be O Be O O Be O Be O O O", "tags": "0100001010110000100011001011011001110111011010101010100011111110001101102121212122212111221212222211221212211112222121111221121121112222111112211111111111111111", "positions_angstrom": [[1.927, 1.31, 7.869], [3.307, 2.544, 14.624], [3.949, 4.829, 6.098], [0.362, 1.265, 5.748], [1.901, 1.433, 6.236], [4.692, 8.739, 5.613], [7.9, 7.724, 14.598], [2.369, 4.428, 6.227], [9.187, 3.15, 11.389], [0.579, 6.617, 7.671], [8.073, 5.554, 12.435], [4.466, 7.558, 11.296], [9.398, 4.539, 7.448], [5.057, 4.369, 8.298], [8.849, 8.543, 6.293], [2.846, 0.21, 5.721], [9.715, 0.39, 11.822], [0.757, 1.27, 8.985], [10.086, 7.746, 5.572], [2.122, 8.178, 6.092], [6.818, 3.265, 12.592], [5.925, 7.081, 11.892], [7.41, 8.107, 5.66], [7.438, 3.297, 8.674], [5.34, 2.861, 10.341], [5.612, 6.641, 6.907], [5.366, 10.452, 9.756], [1.388, 9.404, 12.216], [5.364, 5.053, 6.867], [6.696, 5.027, 10.388], [5.93, 2.204, 11.686], [6.166, 9.104, 7.732], [8.04, 3.655, 7.197], [1.203, 4.079, 11.988], [10.497, 4.982, 9.785], [8.714, 8.467, 9.473], [9.86, 1.13, 8.18], [0.326, 9.767, 11.096], [4.695, 1.569, 12.459], [0.73, 2.534, 9.938], [2.357, 2.89, 5.674], [8.015, 9.859, 9.717], [6.936, 8.535, 15.667], [6.804, 4.389, 6.386], [0.179, 3.736, 10.828], [1.598, 4.3, 7.683], [3.15, 0.053, 13.877], [5.981, 8.136, 6.424], [8.109, 1.002, 13.809], [1.528, 5.65, 5.473], [4.148, 1.312, 13.985], [9.491, 1.085, 6.593], [6.115, 3.896, 9.405], [8.904, 10.156, 6.142], [3.611, 9.394, 7.919], [0.962, 7.053, 6.154], [3.97, 8.84, 12.137], [10.086, 8.524, 10.401], [7.961, 7.212, 10.179], [1.077, 0.024, 9.915], [3.337, 6.422, 11.506], [7.141, 0.964, 15.126], [2.734, 9.191, 13.122], [8.875, 8.168, 7.867], [4.966, 9.235, 8.81], [0.256, 5.11, 8.187], [4.717, 7.9, 9.731], [7.182, 6.314, 11.245], [3.306, 9.262, 6.32], [9.644, 0.47, 13.556], [5.593, 1.063, 14.726], [8.444, 2.309, 6.373], [2.694, 6.569, 22.32], [9.668, 7.897, 18.678], [2.69, 1.32, 22.323], [9.862, 9.51, 14.092], [6.192, 9.009, 22.379], [6.774, 2.992, 18.513], [4.439, 1.359, 20.369], [1.656, 8.115, 16.974], [9.692, 5.198, 20.848], [4.442, 2.613, 21.953], [0.943, 7.861, 21.95], [10.086, 4.244, 16.985], [7.941, 7.862, 21.95], [2.464, 10.432, 18.683], [0.792, 6.838, 18.299], [9.701, 0.255, 18.665], [7.941, 1.362, 20.368], [0.942, 2.611, 21.951], [1.24, 6.821, 15.265], [2.692, 9.01, 22.382], [2.31, 5.234, 14.594], [0.944, 4.083, 20.562], [0.938, 1.361, 20.367], [2.692, 3.761, 22.38], [9.691, 6.566, 22.321], [7.939, 6.612, 20.366], [4.115, 8.252, 17.59], [0.802, 1.452, 18.276], [6.19, 6.568, 22.32], [9.692, 3.757, 22.374], [3.742, 10.372, 16.627], [2.694, 10.448, 20.854], [8.228, 6.666, 18.228], [6.192, 1.32, 22.323], [6.192, 5.198, 20.85], [4.731, 2.591, 16.817], [9.832, 5.314, 18.753], [8.518, 5.667, 14.804], [4.272, 1.136, 18.106], [7.942, 9.335, 20.563], [6.192, 10.448, 20.853], [9.692, 9.006, 22.374], [6.192, 3.76, 22.377], [7.88, 1.406, 18.26], [4.44, 6.61, 20.364], [7.064, 7.751, 17.07], [5.422, 8.614, 15.214], [1.379, 5.2, 16.868], [6.24, 5.584, 18.622], [4.442, 4.083, 20.563], [4.442, 7.86, 21.95], [6.147, 0.323, 18.628], [10.174, 6.836, 13.965], [7.942, 2.613, 21.951], [2.919, 3.605, 16.309], [6.24, 4.013, 16.932], [4.442, 9.333, 20.564], [2.668, 5.828, 18.837], [2.861, 4.965, 12.724], [4.413, 6.451, 18.232], [9.694, 10.448, 20.851], [0.946, 9.334, 20.564], [2.692, 5.198, 20.85], [7.941, 4.084, 20.562], [4.389, 5.071, 16.748], [2.609, 2.513, 18.107], [7.186, 1.26, 11.16], [7.522, 2.09, 16.236], [8.101, 4.978, 16.817], [9.692, 1.316, 22.323], [0.941, 6.609, 20.366], [9.694, 2.694, 18.224], [4.613, 4.364, 13.002], [8.695, 1.583, 11.349], [9.343, 8.128, 14.1], [4.516, 9.08, 16.306], [2.784, 9.259, 17.512], [5.974, 4.224, 13.564], [9.869, 6.488, 16.426], [0.162, 2.754, 14.86], [6.689, 4.683, 14.829], [0.882, 2.655, 16.27], [6.807, 0.124, 10.114], [2.38, 8.031, 14.18], [8.055, 4.03, 12.053], [0.162, 1.6, 13.939], [7.499, 10.067, 15.9], [9.757, 4.057, 14.89]]}, "run_times": ["melt and quench of 2 cells with the learned potential PET-MAD, 64 runs (160 atoms): 2,552 to 5,423 s each on 4 vCPUs (AMD EPYC, Intel Xeon).", "r²SCAN relaxation, 127 runs (160 atoms): 100 to 763 s each on 16 vCPUs (AMD EPYC, Intel Xeon).", "HSE06 single point, 4 runs (160 atoms): 381 to 795 s each on 16 vCPUs (AMD EPYC, Intel Xeon)."]}